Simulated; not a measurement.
{"step": "Rh(cod)(Cp)* + O* → Rh(cod)* + cyclo[CH(O)CHCHCHCH]*", "covered_by": "O*, 12 in the cell, or 7.6 a nm²", "abbreviations": {"cod": "1,5-cyclooctadiene, C8H12", "Cp": "cyclopentadienyl, C5H5"}, "face": "Rh(111)", "about": "Part of a network of reactions for the thermal atomic layer deposition of Rh on itself. The slab was cut from the crystal at rev-vdW-DF2's lattice (a = 3.811 Å), and is 6.6 Å thick, with its lowest 50% of atoms held. In rev-vdW-DF2's tests of this slab with Cl, CO and an adatom, a finer k-mesh than the energies' moved an energy of adsorption by up to 0.01 eV (0.6%), a wider cell (where the site was the same) by 0.04 eV (2.1%), and more held layers by 0.06 eV (3.0%), where the percentages are of those energies' mean size. The clean slab has no moment in rev-vdW-DF2, but r²SCAN+rVV10 has a magnetic state that is 3 meV an atom lower, which isn't used.", "method": "Plane-wave PAW DFT in our DFT code. rev-vdW-DF2 made the structures and vibrations, from starts that learned potentials proposed, and r²SCAN+rVV10, optB88-vdW and RPBE are single points on those structures. optB88-vdW is close kin to rev-vdW-DF2, so their agreement shows little. RPBE has no dispersion, so it binds large fragments too weakly, to the slab and to each other. A star marks what is adsorbed. Energies are electronic, with no zero-point energy unless they say so. PET-MAD ran with D3 dispersion. The slab is Rh100, with its lowest 50 atoms held, in a cell of 1.57 nm² by 27.5 Å, with a dipole correction. Its k-mesh is 2×2 shifted for structures and 3×3 for energies, which are extrapolated from a Gaussian smearing of 0.2 eV. Each energy had a search for lower electronic states. rev-vdW-DF2's also tested for a magnet, and the other methods have spin only where it found one. In a bond or a structure the slab's atoms are marked (s) and the layer's (l), and z is from the slab's highest atom under the layer alone. Atoms count as bonded within 1.22 times the sum of their covalent radii plus 0.1 Å, and hollows of different stacking aren't told apart. Wavenumbers are with the slab held still, so by the reduced mass the stretch of a bond to one of its atoms is too low, by up to about half where that atom is much the lighter. The layer is held still too, so the stretch of a heavy atom's bond to one of its light atoms can be several times too low. The layer's copies are spectators, and whatever the equation names is added to them. Every structure has that same count, which stay whole on the slab but are arranged anew, and its energy is taken against the layer alone, as its own search arranged it, which needn't be the lowest way. What is added can squeeze the spectators into the rest of a small cell, which can cost more than on a wide face at this coverage. Only a metal atom that is added, bare or in a complex, may bond to spectators, and not if one of its ligands is their like. Any other bond to one counts as another species, and so as another step. Whether such a layer would form, or last at a process's temperature, isn't tested here. Each reactant and product is at its lowest found, in a cell of its own with the whole layer. But Rh(cod)(Cp)* was sought by landing the free molecule, so a lower form may lie behind a barrier. A path may pass through such a form, and the values still count from the given one.", "the_layer_alone_in_rev-vdW-DF2": {"copies_by_their_bonds": {"O to 3 Rh": 12}}, "search": "The learned potential PET-MAD began 64 scans, tried tops in 48 further arrangements of the spectators, and refined the lowest. DFT tried 4 of its lowest paths, and a lower one may exist. Moves between sites, of the spectators too, are taken to be faster than the step.", "known_errors": ["Against 15 barriers of small molecules on Ru, Rh, Ir and NiAl, derived from measurements (three are those of functionals that match molecular beams, one of them RPBE), the mean absolute error was 0.41 eV (46% of the mean size) in rev-vdW-DF2, 0.50 (55%) in r²SCAN+rVV10, 0.35 (39%) in optB88-vdW and 0.16 (18%) in RPBE. On average rev-vdW-DF2 put the 7 from the gas 0.56 eV (77%) too low, the 5 splittings on the surface 0.29 eV (31%) too low and the 3 recombinations 0.28 eV (22%) too high. In rev-vdW-DF2, 29 differences between them of over 0.2 eV (0.87 on average) were 58% off, and 86% had the right sign. So rev-vdW-DF2 missed our pass mark (0.2 eV and 25%, with differences under 50% off and 85% right in sign). RPBE met it. Trends between faces are barely tested. No measured case had a halogen, a precursor or a large ligand, or was on Mo or a silicide.", "In all 26 whole reactions that were checked against tabulated enthalpies (of metal halides, carbonyls and RuO₄), all four methods put the way from the gaseous precursor to the film too far uphill, by a mean 1.6 to 1.9 eV a molecule (47% to 57% of the mean size). Their spread doesn't show this error, and how it's shared among the steps is unknown.", "That check is of clean faces. Among spectators only two values were checked, water's binding among O on Ru and CO's barrier to burning among O on Rh (with 0.44 of a layer, against the measured 0.5), and the mean absolute error was 0.18 eV (20% of the mean size) in rev-vdW-DF2, 0.33 (37%) in r²SCAN+rVV10, 0.18 (21%) in optB88-vdW and 0.27 (30%) in RPBE. These are too few for a pass.", "A lower arrangement may exist. A fragment that is no step's reactant has seldom had such a start.", "Of 161 random states and tops on covered faces, a search twice as long from another seed found one lower by over 0.1 eV for 29 (18%), by 1.12 eV at most, and only a higher one for 25. It found one for 1 of the 2 that had none.", "In 14 random cases with no spin in the narrower cells, VASP's r²SCAN+rVV10 gave the saddles' heights over their two ends within 0.008 eV of this program's on average (1.0% of their mean size), and 0.04 eV at worst."], "outcome": "On the lowest proposed path DFT couldn't converge this step's saddle, so the barrier is only an estimate, which may be too high or too low. The top is no stationary point: DFT relaxed it with its reacting coordinates held where PET-MAD's path was highest, and with springs on any other bond within the adsorbate that was about to part. Its distances from the slab were held too, as a first relaxation slid away from that point or was otherwise unsound. ", "in_rev-vdW-DF2": {"apart": {"Rh(cod)(Cp)*": "C to 1 Rh", "O*": "O to 3 Rh"}, "at_the_top": {"bonds_to_the_slab_Å": {"Rh1–Rh(s)": [3.13], "C2–Rh(s)": [2.29], "H3–Rh(s)": [1.87], "C22–Rh(s)": [2.11], "C24–Rh(s)": [2.19], "O32–Rh(s)": [1.96, 1.99, 2.01]}, "own_bonds_Å": {"Rh1–C2": 2.24, "C2–H3": 1.18, "Rh1–C4": 2.15, "C2–C4": 1.42, "C4–C6": 1.5, "C6–C9": 1.55, "Rh1–C12": 2.18, "C9–C12": 1.53, "Rh1–C14": 2.17, "C12–C14": 1.41, "C14–C16": 1.5, "C2–C19": 1.51, "C16–C19": 1.54, "C22–C24": 1.5, "Rh1–C26": 2.18, "C24–C26": 1.48, "Rh1–C28": 2.13, "C26–C28": 1.44, "C22–C30": 1.45, "C28–C30": 1.42}, "bader_charge_e": -0.17, "bader_charges_e": {"Rh1": 0.46, "C2": -0.21, "C4": -0.07, "C6": 0.05, "C9": 0.05, "C12": -0.06, "C14": -0.07, "C16": 0.04, "C19": 0.04, "C22": -0.1, "C24": -0.09, "C26": -0.09, "C28": -0.07, "C30": -0.06, "O32": -0.74}, "work_function_eV": {"the_layer_alone": 6.37, "with_it": 4.61}, "wavenumbers_cm-1": "35i 50 61 70 87 95 115 144 179 192 197 233 246 273 309 322 340 358 362 398 438 459 475 492 507 529 541 582 667 673 743 755 761 770 797 800 804 811 822 842 845 856 866 888 899 917 951 969 980 986 1000 1027 1033 1047 1050 1075 1091 1145 1159 1175 1193 1203 1207 1222 1241 1274 1287 1291 1319 1331 1353 1357 1371 1400 1413 1428 1430 1452 1463 2043 2872 2897 2927 2932 2952 2974 2982 2983 2994 3004 3021 3042 3052 3095 3114 3127", "to_the_nearest_spectators_Å": ["H21–O(l) 2.00", "H17–O(l) 2.27", "H23–O(l) 2.30"]}}, "notes": ["Some of the clean face's values are from a cell of another width.", "The clean face's top is no saddle."], "doubts": ["Some of these results are doubtful; see the notes after them."], "notes_on_the_results": {"doubts": ["The clean face's top has a moment, but r²SCAN+rVV10 would make the whole slab a magnet. So that method ran without spin, and its energy includes rev-vdW-DF2's change with spin, of -0.01 eV."]}, "run_times": ["a search for a fragment's layers with the learned potential PET-MAD (133 atoms): 1,316 s on 16 vCPUs (AMD EPYC).", "anneals by molecular dynamics, and relaxations with a learned potential, and not DFT (112 atoms): 91 s on one shared H100.", "relaxations with a learned potential, and not DFT (112 atoms): 1 s on one shared H100.", "rev-vdW-DF2 relaxation of a slab in our DFT code, 5 runs (112 atoms): 83 to 563 s each on 16 vCPUs (AMD EPYC, Intel Xeon).", "rev-vdW-DF2 single point on a slab in our DFT code, with a search for lower electronic states, 4 runs (112 to 144 atoms): 72 to 1,697 s each on 16 vCPUs (AMD EPYC).", "a search for a fragment's poses with the learned potential PET-MAD (131 atoms): 1,422 s on 16 vCPUs (AMD EPYC).", "a search for a step's saddles with the learned potential PET-MAD, 2 runs (132 to 144 atoms): 7,180 to 7,381 s each on 16 vCPUs (AMD EPYC).", "a search for a fragment's poses among spectators with the learned potential PET-MAD (143 atoms): 361 s on 16 vCPUs (AMD EPYC).", "rev-vdW-DF2 search for a saddle and its ends in our DFT code, with the learned potential PET-MAD choosing the steps (144 atoms): 20,135 s on 16 vCPUs (Intel Xeon).", "r²SCAN+rVV10 single point on a slab in our DFT code, with a search for lower electronic states, 2 runs (112 to 144 atoms): 408 to 1,017 s each on 16 vCPUs (AMD EPYC, Intel Xeon).", "optB88-vdW single point on a slab in our DFT code, with a search for lower electronic states, 2 runs (112 to 144 atoms): 104 to 354 s each on 16 vCPUs (AMD EPYC, Intel Xeon).", "RPBE single point on a slab in our DFT code, with a search for lower electronic states, 2 runs (112 to 144 atoms): 100 to 160 s each on 16 vCPUs (AMD EPYC, Intel Xeon).", "rev-vdW-DF2 relaxation of a held top in our DFT code, with the learned potential PET-MAD choosing the steps (144 atoms): 509 s on 16 vCPUs (Intel Xeon).", "rev-vdW-DF2 force constants of an adsorbate by finite differences in our DFT code, 6 runs (144 atoms): 1,765 to 4,094 s each on 16 vCPUs (AMD EPYC, Intel Xeon)."]}